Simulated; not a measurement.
{"formula": "KYHP3O10", "space_group": "P-1", "property": "Seebeck coefficient against doping and temperature", "of": {"carriers": "electrons"}, "method": {"name": "Boltzmann equation at a constant relaxation time, on r²SCAN's bands with spin–orbit coupling", "program": "The DFT code and BoltzTraP2 26.3.1", "known_error": "In our only tests with gaps over 1 eV in r²SCAN, on three oxides and TiCoSb, whose gaps reach 2.2 eV, it fell short of all 14 measured coefficients, typically by a third."}, "notes": ["BoltzTraP2 interpolated the bands from 175 k-points that symmetry leaves distinct, and misses further points near the edges by about 1 meV.", "Each mass is that of one parabolic band with as many electrons and the same conductivity or Seebeck coefficient.", "The values without an axis are for grains of all orientations side by side. In so low a symmetry the axes are the conductivity's principal ones, which are found anew at each doping and temperature.", "While one sign of carrier conducts, the coefficient depends on how the relaxation time changes with energy, and not on its length. The second set of values has scattering in proportion to the density of states, which in doped crystals missed measurements by more, nearly always falling short, and sometimes had the wrong sign.", "The highest power factor is sought among the dopings of 10¹⁷ to 10²¹ per cm³ that give the coefficient the carriers' own sign, and leave the Fermi level within 0.5 eV of the gap.", "Doping only moves the Fermi level in the static crystal's bands, which is crude at 10²¹ per cm³. Phonon drag and polarons are left out, and whether the crystal can be so doped or so heated isn't calculated.", "The remaining notes are on the crystal's structure and ground state.", "The gap in r²SCAN is typically 20 to 30% too narrow, by our tests."], "caution": "Some of these results are doubtful; see the notes after them.", "values": {"net_doping_per_cm3": [1e+18, 1e+19, 1e+20, 1e+21], "seebeck_coefficient_microvolt_per_K": {"300 K": [-415, -223, -75, null], "600 K": [-505, -309, -132, -5], "900 K": [-556, -359, -172, -27]}, "seebeck_coefficient_with_scattering_by_density_of_states_microvolt_per_K": {"300 K": [-365, -179, -48, null], "600 K": [-456, -261, -94, 52], "900 K": [-507, -310, -128, 30]}, "seebeck_coefficient_by_axis_microvolt_per_K": {"best conducting": {"300 K": [-415, -223, -75, null], "600 K": [-506, -310, -133, -11], "900 K": [-558, -361, -174, -31]}, "second": {"300 K": [-415, -223, -74, null], "600 K": [-504, -308, -131, -2], "900 K": [-555, -358, -170, -26]}, "third": {"300 K": [-414, -223, -74, null], "600 K": [-504, -308, -131, -1], "900 K": [-555, -358, -170, -24]}}, "conductivity_over_relaxation_time_1e18_per_ohm_m_s": {"300 K": [0.051, 0.51, 4.9, null], "600 K": [0.049, 0.49, 4.8, 23], "900 K": [0.046, 0.46, 4.3, 20]}, "conductivity_over_relaxation_time_by_axis_1e18_per_ohm_m_s": {"best conducting": {"300 K": [0.055, 0.55, 5.3, null], "600 K": [0.054, 0.53, 5.2, 27], "900 K": [0.05, 0.5, 4.8, 23]}, "second": {"300 K": [0.052, 0.52, 4.9, null], "600 K": [0.05, 0.5, 4.8, 22], "900 K": [0.046, 0.46, 4.4, 20]}, "third": {"300 K": [0.046, 0.46, 4.4, null], "600 K": [0.044, 0.44, 4.3, 20], "900 K": [0.041, 0.41, 3.9, 17]}}, "fermi_level_above_the_conduction_band_bottom_eV": {"300 K": [-0.06, 0.01, 0.14, null], "600 K": [-0.17, -0.05, 0.12, 0.48], "900 K": [-0.31, -0.13, 0.09, 0.43]}, "conductivity_mass_in_electron_masses": {"300 K": [0.55, 0.55, 0.58, null], "600 K": [0.57, 0.57, 0.59, 1.2], "900 K": [0.61, 0.62, 0.65, 1.4]}, "seebeck_mass_in_electron_masses": {"300 K": [0.54, 0.54, 0.55, null], "600 K": [0.55, 0.55, 0.55, 0.084], "900 K": [0.54, 0.54, 0.54, 0.3]}, "highest_power_factor_over_relaxation_time_1e10_W_per_m_K2_s": {"300 K": 3.0, "600 K": 8.3, "900 K": 13}, "doping_at_that_power_factor_per_cm3": {"300 K": 4e+19, "600 K": 9e+19, "900 K": 1e+20}, "seebeck_coefficient_at_that_power_factor_microvolt_per_K": {"300 K": -131, "600 K": -137, "900 K": -160}, "gap_of_these_bands_eV": 6.36}, "structure": {"cell": {"a": 6.868, "b": 7.643, "c": 8.529, "alpha": 73.44, "beta": 73.69, "gamma": 82.37}, "sites": [["K", "2i", 0.2047, 0.2155, 0.0402], ["Y", "2i", 0.2244, 0.1279, 0.5112], ["H", "2i", 0.3152, 0.7031, 0.0763], ["P", "2i", 0.1471, 0.536, 0.6357], ["P", "2i", 0.3306, 0.7302, 0.8111], ["P", "2i", 0.3317, 0.8104, 0.3411], ["O", "2i", 0.0441, 0.3462, 0.3405], ["O", "2i", 0.1338, 0.9303, 0.3734], ["O", "2i", 0.1352, 0.334, 0.6718], ["O", "2i", 0.1942, 0.8939, 0.7557], ["O", "2i", 0.2581, 0.6456, 0.0061], ["O", "2i", 0.2825, 0.5609, 0.7514], ["O", "2i", 0.282, 0.6013, 0.4463], ["O", "2i", 0.4175, 0.8066, 0.1606], ["O", "2i", 0.4451, 0.2471, 0.2476], ["O", "2i", 0.469, 0.87, 0.4266]], "relaxed_in": "r²SCAN", "starting_structure": "a calculated one from the Materials Cloud three-dimensional crystals database, as copied in the data set Massive Atomic Diversity"}, "ground_state": {"method": "r²SCAN", "program": "dft", "energy_above_hull_meV_per_atom": 0, "magnetic_order": "none"}, "notes_on_the_results": {"notes": ["The bands have a gap of 6.36 eV, against a gap of 6.36 eV without spin–orbit coupling.", "Within 0.3 eV of their bottom, the conduction bands have minima at Γ (one valley).", "A null Seebeck coefficient at one doping is where the Fermi level would lie over 0.5 eV beyond the gap, which wasn't calculated."]}, "run_times": {"this_property": ["r²SCAN+SOC single point with band energies, 3 runs (32 atoms, 24 k-points): from 56 s (bands at 51 k-points) to 1.9 min (bands at 102 k-points) on 16 vCPUs (Intel Xeon), summing to 4.0 min.", "BoltzTraP2, band interpolation and Boltzmann transport (32 atoms, 19 bands, 175 irreducible k-points): 9 s on 4 vCPUs (AMD EPYC).", "BoltzTraP2, band interpolation and search for valleys (32 atoms, 19 bands, 175 irreducible k-points): 3 s on 4 vCPUs (AMD EPYC).", "Together these used 65 vCPU-minutes."]}}